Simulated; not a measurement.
{"formula": "Gd3RhAu2In3", "space_group": "P-62m", "property": "Mössbauer parameters", "of": {"nucleus": "197Au"}, "method": {"name": "r²SCAN", "program": "dft", "known_error": "Those of linear gold(I) were 11 to 38% too small, and those of square-planar gold(III) up to 1.9 mm/s off, most of all where the measured one is near zero. These runs use the DFT code's usual PAW data, as the ground state did."}, "notes": ["The hyperfine field rests on the calculated magnetic order, leaves out its orbital and dipolar parts, which can be as large, and isn't given as a value. It has hardly been tested at this nucleus, and may be several times off.", "Spin–orbit coupling is left out, which can move the gradients at and beside Gd, Au and In. In our tests it moved some heavy elements' by next to nothing, and Bi's in Bi₂Se₃ by over half.", "The gradients are those of the magnetic state, whose order, uneven filling of the orbitals or slight distortion can give a site a gradient or an asymmetry that the structure's symmetry forbids.", "The line was fitted to shifts from −1.47 to +2.45 mm/s, so one outside that range may be further off.", "The remaining notes are on the crystal's structure and ground state.", "A non-collinear magnetic order, of which none was calculated, may be lower.", "r²SCAN can choose the wrong magnetic order in a metal."], "values": {"sites": {"Au": {"isomer_shift_mm_per_s": null, "quadrupole_splitting_mm_per_s": 3.13, "Vzz_1e21_V_per_m2": 29.5, "asymmetry": 0.07, "Vzz_axis": "along c", "contact_hyperfine_field_T": null}}}, "structure": {"cell": {"a": 7.714, "c": 3.961}, "sites": [["Gd", "3f", 0.4026, 0, 0], ["Rh", "1a", 0, 0, 0], ["Au", "2d", "1/3", "2/3", 0.5], ["In", "3g", 0.7503, 0, 0.5]], "relaxed_in": "r²SCAN", "starting_structure": "a calculated one from the Open Quantum Materials Database"}, "ground_state": {"method": "r²SCAN", "program": "dft", "energy_above_hull_meV_per_atom": 0, "magnetic_order": "antiferromagnetic"}, "notes_on_the_results": {"notes": ["The parameters are for atoms at rest. Velocities are for the γ ray of 77.3 keV. The splitting has the sign of eQVzz, for the ground level's tabulated quadrupole moment Q of +547 mb (Stone, IAEA, INDC(NDS)-0833, 2021).", "At Au the isomer shift comes out as +5.84 mm/s.", "At Au the calculation gives a contact hyperfine field of zero.", "By Löwdin's projections in the DFT code, Au's d orbitals hold 9.54 electrons, and dxy + dx²−y² − (dxz + dyz)/2 − dz² is −0.01, with z along the axis of Vzz. These counts move charge from anions to cations, so they compare only between sites with like neighbours, and to about 0.03 electron. A positive imbalance makes Vzz more positive, but uneven p orbitals, which aren't counted, often outweigh it.", "The isomer shift is against a source in Pt, from the density at the nucleus by a straight line that is fitted to the measured shifts of 12 sites. It misses those by nearly a fifth of their range, so the shift isn't given as a value."]}, "run_times": {"this_property": ["r²SCAN single point with electric field gradients (18 atoms, 576 k-points, spin-polarised): 5.7 min on 16 vCPUs (Intel Xeon).", "r²SCAN single point with electric field gradients on a coarser k-mesh as a check (18 atoms, 245 k-points, spin-polarised): 2.8 min on 16 vCPUs (Intel Xeon).", "r²SCAN single point (18 atoms, 384 k-points, spin-polarised): 2.7 min on 16 vCPUs (AMD EPYC).", "Together these used 3.0 vCPU-hours."]}}